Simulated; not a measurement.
{"material": "Fe(110) on LaScO₃(100) (orthorhombic perovskite structure)", "family": "metal films on oxides and halides", "design": {"metal": "Fe(110)", "substrate": "LaScO3(100)"}, "interface": "Fe(110) on LaScO₃(100) (orthorhombic perovskite structure)", "metal_structure": "bcc", "model": "A clean film on a clean face, at 0 K. It is strained to a common cell with at least six of its atoms to a layer, and never to a smaller one or a multiple of that, even where the two lattices match, so it usually meets the face at many different sites. The work of adhesion is the work to part them, or twice the metal's surface energy if that is less. The contact angle follows from it by the Young–Dupré equation.", "method": "r²SCAN+rVV10 with PAW at 450 eV, in the DFT code. The learned potential PET-MAD searched for the face's reconstruction and the film's placing, and DFT relaxed the lowest that it found, with the ceramic's lower half held and the film's outer layers rigid. There is no dipole correction. Each material's crystal and surface energy, and an insulator's band edges, were calculated once beforehand, and aren't among this design's timed runs.", "check_against_measurements": {"summary": "The work of adhesion was compared with published wetting, mostly read at second hand (Harding 1970, Ogino 1973, Li 1992, Gladkikh 2015, and others). Nearly all is of liquid drops, whose works were divided by 0.78, the median ratio of the liquids' measured tensions to the calculated surface energies. On 46 pairs, changes were 0.73 J/m² off, against 0.84 for predicting none, but changes of substrate alone were no better than predicting none, and Fe, Co and Ni on silica came out about 1 J/m² too low. So the least change is supported only for a change of metal. A single contact angle, fitted to all pairs, does better, at 0.60. Pairs that reacted in the laboratory were left out, though some are allowed here, such as Ti on MgO. The angle was not scored, and the height and the barrier are unchecked. Three pairs that were found later, on Y₂O₃ and BaTiO₃, were missed by 0.4 to 0.6 J/m², and leave those figures nearly as they are. Only 16 of the listed crystals were compared, so the rest are unchecked, as are films of Sb, Bi and compounds.", "properties": {"work of adhesion": {"bar": "missed, with an error in a change of 0.73 J/m² where at most 0.45 was allowed, and 73% of signs right where 80% were needed", "least_change_taken_as_resolved": "0.8 J/m²"}}, "failed": {"a work of adhesion's change between two substrates": "an error in a change of 0.68 J/m², against a bar of 0.45 and 0.60 for predicting no change"}}, "warnings": ["PET-MAD has no spin and distorts iron films, so this placing is little better than random. A defect left in the film can lower the work by about 0.25 J/m².", "The pair was screened for reactions by a potential with no spin, which can miss this metal's."], "caution": "Some of these results are doubtful; see the notes after them.", "work_of_adhesion_J_per_m2": 1.8, "work_to_part_J_per_m2": 1.8, "work_to_part_before_sides_relax_J_per_m2": 2.4, "work_to_part_by_PET_MAD_J_per_m2": 1.85, "given_back_as_sides_relax_J_per_m2": {"film": 0.08, "ceramic": 0.51}, "contact_angle_degrees": 111, "metal_surface_energy_J_per_m2": 2.84, "ceramic_surface_energy_mean_of_both_faces_J_per_m2": 1.45, "first_layer_above_highest_ceramic_atom_angstrom": 1.6, "first_layer_to_nearest_ceramic_atom": {"Fe–O": {"least_angstrom": 1.98, "mean_angstrom": 2.41, "film_atoms": 8, "film_atoms_near_the_least": 5, "near_means_within_angstrom": 0.35}, "Fe–La": {"least_angstrom": 2.94, "mean_angstrom": 3.43, "film_atoms": 8, "film_atoms_near_the_least": 3, "near_means_within_angstrom": 0.35}, "Fe–Sc": {"least_angstrom": 2.83, "mean_angstrom": 3.39, "film_atoms": 8, "film_atoms_near_the_least": 3, "near_means_within_angstrom": 0.35}}, "in_the_top_angstrom_of_a_cell_of_the_bare_face": "4 O, 1 La and 2 Sc", "area_angstrom2": 45.7, "film_principal_strains": [-0.0004, -0.0078], "angle_as_laid_between_film_shortest_in_plane_bond_and_face_shortest_repeat_degrees": 54.9, "k_mesh": [5, 3, 1], "electron_barrier_with_HSE06_edges_eV": 1.7, "ceramic_HSE06_gap_on_its_mesh_eV": 5.86, "barrier_range_over_the_middle_atoms_eV": 0.24, "barrier_definition": "The bulk's HSE06 conduction edge, lined up on the electrostatic potential at the slab's middle atoms, less the slab's r²SCAN+rVV10 Fermi level. The range is the span of those atoms' line-ups. That span is between single sites of a thin, relaxed slab, and isn't the mean's error. In 173 test designs the innermost atoms alone moved the mean by at most about 0.25 eV.", "bulk_HSE06_and_r2SCAN_edges_seconds_on_16_CPUs": 309, "crystals": ["LaScO₃ is indexed in Pnma, with a = 5.776 Å, b = 8.071 Å, c = 5.665 Å, as DFT relaxed it. It started from the Crystallography Open Database's entry 1532823, which PET-MAD relaxed first."], "structure_relaxed_by_PET_MAD": {"cell_angstrom": [[0.0, 5.665, 0.0], [-8.071, 0.0, 0.0], [0.0, 0.0, 28.833]], "elements": ["O", "O", "La", "O", "Sc", "Sc", "O", "La", "O", "O", "O", "O", "La", "O", "Sc", "Sc", "O", "La", "O", "O", "O", "O", "La", "O", "Sc", "Sc", "O", "La", "O", "O", "O", "O", "La", "O", "Sc", "Sc", "O", "La", "O", "O", "Fe", "Fe", "Fe", "Fe", "Fe", "Fe", "Fe", "Fe", "Fe", "Fe", "Fe", "Fe", "Fe", "Fe", "Fe", "Fe", "Fe", "Fe", "Fe", "Fe", "Fe", "Fe", "Fe", "Fe", "Fe", "Fe", "Fe", "Fe", "Fe", "Fe", "Fe", "Fe"], "positions_angstrom": [[-4.155, 0.891, 5.501], [-7.952, 0.891, 5.5], [-2.018, 0.109, 6.211], [-6.054, 3.338, 6.114], [-7.97, 2.668, 6.434], [-4.138, 2.668, 6.433], [-2.018, 2.457, 6.499], [-6.055, 5.635, 6.536], [-3.653, 4.466, 7.526], [-0.382, 4.466, 7.526], [-4.447, 1.719, 8.154], [-7.659, 1.718, 8.153], [-2.019, 2.933, 8.971], [-6.054, 5.099, 9.076], [-8.049, 5.636, 9.234], [-4.059, 5.636, 9.233], [-2.018, 0.529, 9.326], [-6.054, 2.774, 9.602], [-3.618, 3.99, 10.446], [-0.418, 3.99, 10.446], [-4.436, 1.147, 11.0], [-7.68, 1.146, 10.999], [-2.014, 5.593, 11.833], [-6.057, 3.333, 12.088], [-0.037, 2.826, 12.168], [-4.001, 2.831, 12.158], [-2.02, 2.265, 12.315], [-6.069, 0.054, 12.389], [-3.586, 4.54, 13.347], [-0.453, 4.529, 13.364], [-4.298, 1.725, 13.944], [-7.792, 1.683, 13.938], [-2.016, 2.838, 14.769], [-6.056, 5.256, 14.712], [-0.036, 5.652, 15.129], [-3.99, 5.688, 15.069], [-2.013, 0.499, 15.47], [-6.045, 2.925, 15.114], [-3.769, 3.9, 16.15], [-0.175, 3.737, 16.08], [-2.552, 3.563, 17.629], [-0.335, 2.31, 17.524], [-6.205, 3.193, 17.987], [-4.284, 1.732, 17.822], [-2.194, 0.525, 17.565], [-0.179, 4.619, 17.786], [-6.44, 0.789, 17.601], [-4.544, 4.93, 17.598], [-1.815, 4.691, 19.462], [0.176, 3.208, 19.56], [-6.028, 4.965, 19.435], [-4.024, 3.487, 19.452], [-1.957, 2.105, 19.361], [0.017, 0.714, 19.357], [-5.853, 1.736, 19.562], [-3.804, 0.34, 19.476], [-2.521, 3.345, 21.314], [-0.504, 1.929, 21.314], [-6.557, 3.345, 21.314], [-4.539, 1.929, 21.314], [-2.521, 0.513, 21.314], [-0.504, 4.762, 21.314], [-6.557, 0.513, 21.314], [-4.539, 4.762, 21.314], [-2.521, 4.762, 23.333], [-0.503, 3.345, 23.333], [-6.557, 4.762, 23.333], [-4.539, 3.345, 23.333], [-2.521, 1.929, 23.333], [-0.503, 0.513, 23.333], [-6.557, 1.929, 23.333], [-4.539, 0.513, 23.333]]}, "structure_relaxed_by_DFT": {"cell_angstrom": [[0.0, 5.665, 0.0], [-8.071, 0.0, 0.0], [0.0, 0.0, 28.833]], "elements": ["O", "O", "La", "O", "Sc", "Sc", "O", "La", "O", "O", "O", "O", "La", "O", "Sc", "Sc", "O", "La", "O", "O", "O", "O", "La", "O", "Sc", "Sc", "O", "La", "O", "O", "O", "O", "La", "O", "Sc", "Sc", "O", "La", "O", "O", "Fe", "Fe", "Fe", "Fe", "Fe", "Fe", "Fe", "Fe", "Fe", "Fe", "Fe", "Fe", "Fe", "Fe", "Fe", "Fe", "Fe", "Fe", "Fe", "Fe", "Fe", "Fe", "Fe", "Fe", "Fe", "Fe", "Fe", "Fe", "Fe", "Fe", "Fe", "Fe"], "positions_angstrom": [[-4.155, 0.891, 5.501], [-7.952, 0.891, 5.5], [-2.018, 0.109, 6.211], [-6.054, 3.338, 6.114], [-7.97, 2.668, 6.434], [-4.138, 2.668, 6.433], [-2.018, 2.457, 6.499], [-6.055, 5.635, 6.536], [-3.653, 4.466, 7.526], [-0.382, 4.466, 7.526], [-4.447, 1.719, 8.154], [-7.659, 1.718, 8.153], [-2.019, 2.933, 8.971], [-6.054, 5.099, 9.076], [-8.049, 5.636, 9.234], [-4.059, 5.636, 9.233], [-2.018, 0.529, 9.326], [-6.054, 2.774, 9.602], [-3.618, 3.99, 10.446], [-0.418, 3.99, 10.446], [-4.431, 1.138, 10.992], [-7.684, 1.138, 10.994], [-2.019, 5.591, 11.847], [-6.057, 3.33, 12.048], [-0.034, 2.815, 12.17], [-4.006, 2.816, 12.165], [-2.02, 2.258, 12.304], [-6.059, 0.046, 12.393], [-3.608, 4.513, 13.333], [-0.442, 4.507, 13.345], [-4.36, 1.696, 13.921], [-7.754, 1.684, 13.928], [-2.021, 2.841, 14.793], [-6.059, 5.224, 14.717], [-0.045, 5.63, 15.064], [-4.0, 5.638, 15.041], [-2.03, 0.496, 15.312], [-6.054, 2.911, 15.155], [-3.738, 3.864, 16.179], [-0.233, 3.804, 16.174], [-2.254, 3.467, 17.789], [-0.191, 2.095, 17.739], [-6.265, 3.494, 18.024], [-4.258, 2.071, 17.766], [-2.184, 0.723, 17.538], [-0.185, 4.929, 17.804], [-6.263, 0.69, 17.787], [-4.268, 4.934, 17.785], [-2.233, 4.935, 19.756], [-0.234, 3.496, 19.814], [-6.277, 4.953, 19.857], [-4.249, 3.506, 19.822], [-2.242, 2.075, 19.771], [-0.238, 0.681, 19.784], [-6.272, 2.058, 19.85], [-4.238, 0.664, 19.798], [-2.235, 3.502, 21.832], [-0.218, 2.086, 21.832], [-6.271, 3.502, 21.832], [-4.253, 2.086, 21.832], [-2.235, 0.669, 21.832], [-0.218, 4.918, 21.832], [-6.271, 0.669, 21.832], [-4.253, 4.918, 21.832], [-2.235, 4.918, 23.85], [-0.217, 3.502, 23.85], [-6.271, 4.918, 23.85], [-4.253, 3.502, 23.85], [-2.235, 2.086, 23.85], [-0.217, 0.669, 23.85], [-6.271, 2.086, 23.85], [-4.253, 0.669, 23.85]]}, "notes_on_the_results": {"warnings": ["The ceramic's top, from which the height is taken, is at its highest O, and 0.26 Å above the bare face's. Of the atoms in its outer 1 Å, 2 of 4 O have risen by 0.26 Å and 1 of 4 O has sunk by 0.20 Å. The rest have kept their heights within 0.1 Å."]}, "run_times": ["search of a film's placings with PET-MAD (72 atoms): 49 s on 16 vCPUs (Intel Xeon).", "r²SCAN+rVV10 relaxation of a slab, 7 runs (32 to 72 atoms): 21 to 1,746 s each on 16 vCPUs (AMD EPYC, Intel Xeon).", "r²SCAN+rVV10 levels of a slab (72 atoms): 162 s on 16 vCPUs (Intel Xeon)."]}